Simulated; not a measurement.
{"formula": "SrAgGa3", "space_group": "Cmcm", "property": "plasma frequency and Fermi velocity", "method": {"name": "r²SCAN", "program": "The DFT code and BoltzTraP2 26.3.1", "known_error": "In our tests on 28 metals, its plasma frequencies missed the measured ones by 13% in the median and were mostly too high, most of all in the magnets Fe and FeSn, at 1.7 and 2.6 times the measured."}, "notes": ["BoltzTraP2 interpolated the bands from 1096 irreducible k-points. The sums over the Fermi surface are at 300 K, without spin–orbit coupling. The plasma frequency is Drude's, unscreened. All electrons are taken to have one mean free path λ, which isn't calculated. Correlations that make electrons heavier are left out."], "values": {"plasma_frequency_eV": 5.17, "rms_fermi_velocity_1e5_m_per_s": 8.38, "resistivity_times_mean_free_path_1e-16_ohm_m2": 16.2, "lowest_plasma_frequency_eV": 4.85, "highest_plasma_frequency_eV": 5.59, "resistivity_times_mean_free_path_along_best_axis_1e-16_ohm_m2": 14.2, "resistivity_times_mean_free_path_along_worst_axis_1e-16_ohm_m2": 18.0}, "structure": {"cell": {"a": 6.536, "b": 10.774, "c": 6.046}, "sites": [["Sr", "4c", 0, 0.2341, 0.25], ["Ag", "4c", 0, 0.8936, 0.25], ["Ga", "4c", 0, 0.6511, 0.25], ["Ga", "8e", 0.2876, 0, 0]], "relaxed_in": "r²SCAN", "starting_structure": "a calculated one, made by putting other elements into a structure from the Materials Project or the Crystallography Open Database and relaxing it with the learned potential PET-OMat"}, "ground_state": {"method": "r²SCAN", "program": "dft", "energy_above_hull_meV_per_atom": 0, "magnetic_order": "none"}, "notes_on_the_results": {"notes": ["The plasma frequency is 5.59 eV along c, 5.05 along a and 4.85 along b, with a root mean square of 5.17. On their own k-mesh, these sums have 0.31 states per eV and atom at the Fermi level.", "The resistivity times λ is 14.2 × 10⁻¹⁶ Ω m² along c, 16.7 along a and 18.0 along b, with a harmonic mean of 16.2."]}, "run_times": {"this_property": ["r²SCAN single point with band energies, 7 runs (10 atoms, 240 k-points): from 9 s (bands at 72 k-points) to 48 s (bands at 1,096 k-points) on 16 vCPUs (AMD EPYC), summing to 2.5 min.", "BoltzTraP2, band interpolation and Boltzmann transport, 4 runs (10 atoms, 6 bands): from 7 s (72 irreducible k-points) to 15 s (1,096 irreducible k-points) on 4 vCPUs (AMD EPYC), summing to 44 s.", "Together these used 43 vCPU-minutes."]}}